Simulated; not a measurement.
{"formula": "In2TeSe", "space_group": "P-6m2", "property": "Seebeck coefficient against doping and temperature", "of": {"carriers": "electrons"}, "method": {"name": "Boltzmann equation at a constant relaxation time, on HSE06's bands with spin–orbit coupling, as our own script fitted them to its levels and r²SCAN's", "program": "The DFT code and BoltzTraP2 26.3.1", "known_error": "In our tests on 16 doped crystals with gaps under 1 eV in r²SCAN, it missed 66 measured coefficients by 20 μV/K in the median, and nine in ten by under 70. Our checks add no k-points between the lines that a note describes, so a value can occasionally be off by several times what they show, above all where many bands cross near an edge, as in a supercell."}, "notes": ["Each mass is that of one parabolic band with as many electrons and the same conductivity or Seebeck coefficient. Those are of the electrons alone, and count the undoped crystal's own among them.", "The values without an axis are for grains of all orientations side by side.", "While one sign of carrier conducts, the coefficient depends on how the relaxation time changes with energy, and not on its length. The second set of values has scattering in proportion to the density of states, which in doped crystals missed measurements by more, nearly always falling short, and sometimes had the wrong sign.", "The highest power factor is sought among the dopings of 10¹⁷ to 10²¹ per cm³ that give the coefficient the carriers' own sign, and leave the Fermi level within 0.5 eV of the gap.", "Doping only moves the Fermi level in the static crystal's bands, which is crude at 10²¹ per cm³. Phonon drag and polarons are left out, and whether the crystal can be so doped or so heated isn't calculated."], "caution": "Some of these results are doubtful; see the notes after them.", "values": {"net_doping_per_cm3": [1e+18, 1e+19, 1e+20, 1e+21], "seebeck_coefficient_microvolt_per_K": {"300 K": [-217, -76, -22, null], "600 K": [-310, -139, -44, null], "900 K": [-312, -188, -72, null]}, "seebeck_coefficient_with_scattering_by_density_of_states_microvolt_per_K": {"300 K": [-165, -36, 7, null], "600 K": [-247, -79, 5, null], "900 K": [-283, -117, -1, null]}, "seebeck_coefficient_by_axis_microvolt_per_K": {"a": {"300 K": [-220, -80, -30, null], "600 K": [-318, -147, -58, null], "900 K": [-352, -202, -88, null]}, "c": {"300 K": [-212, -69, 5, null], "600 K": [-299, -125, 0, null], "900 K": [-252, -164, -16, null]}}, "conductivity_over_relaxation_time_1e18_per_ohm_m_s": {"300 K": [0.23, 1.9, 10, null], "600 K": [0.2, 1.8, 9.8, null], "900 K": [0.2, 1.6, 9.3, null]}, "conductivity_over_relaxation_time_by_axis_1e18_per_ohm_m_s": {"a": {"300 K": [0.2, 1.7, 11, null], "600 K": [0.18, 1.6, 11, null], "900 K": [0.18, 1.5, 11, null]}, "c": {"300 K": [0.3, 2.3, 7.5, null], "600 K": [0.24, 2.0, 6.9, null], "900 K": [0.24, 1.7, 6.4, null]}}, "undoped_seebeck_coefficient_microvolt_per_K": {"300 K": -329, "600 K": -190, "900 K": -138}, "undoped_seebeck_coefficient_with_scattering_by_density_of_states_microvolt_per_K": {"300 K": -904, "600 K": -478, "900 K": -328}, "undoped_seebeck_coefficient_by_axis_microvolt_per_K": {"a": {"300 K": -814, "600 K": -432, "900 K": -299}, "c": {"300 K": null, "600 K": 26, "900 K": 30}}, "undoped_conductivity_over_relaxation_time_1e18_per_ohm_m_s": {"300 K": 1e-05, "600 K": 0.0081, "900 K": 0.094}, "undoped_conductivity_over_relaxation_time_by_axis_1e18_per_ohm_m_s": {"a": {"300 K": 6.6e-06, "600 K": 0.0057, "900 K": 0.072}, "c": {"300 K": 1.7e-05, "600 K": 0.013, "900 K": 0.14}}, "undoped_carriers_of_each_sign_per_cm3": {"300 K": 29000000000000.0, "600 K": 2.8e+16, "900 K": 3.9e+17}, "fermi_level_above_the_conduction_band_bottom_eV": {"300 K": [0.01, 0.13, 0.44, null], "600 K": [-0.05, 0.11, 0.42, null], "900 K": [-0.13, 0.07, 0.4, null]}, "conductivity_mass_in_electron_masses": {"300 K": [0.12, 0.15, 0.28, null], "600 K": [0.14, 0.16, 0.29, null], "900 K": [0.17, 0.18, 0.3, null]}, "seebeck_mass_in_electron_masses": {"300 K": [0.11, 0.12, 0.16, null], "600 K": [0.12, 0.13, 0.16, null], "900 K": [0.13, 0.13, 0.18, null]}, "highest_power_factor_over_relaxation_time_1e10_W_per_m_K2_s": {"300 K": 1.3, "600 K": 3.4, "900 K": 5.8}, "doping_at_that_power_factor_per_cm3": {"300 K": 3e+18, "600 K": 1e+19, "900 K": 2e+19}, "seebeck_coefficient_at_that_power_factor_microvolt_per_K": {"300 K": -136, "600 K": -139, "900 K": -143}, "gap_of_these_bands_eV": 0.59}, "structure": {"cell": {"a": 4.169, "c": 17.249}, "sites": [["In", "2g", 0, 0, 0.0803], ["In", "2h", "1/3", "2/3", 0.419], ["Te", "2i", "2/3", "1/3", 0.1647], ["Se", "2g", 0, 0, 0.3504]], "relaxed_in": "r²SCAN+rVV10", "starting_structure": "a calculated one, made by putting other elements into a structure from the Materials Project or the Crystallography Open Database and relaxing it with the learned potential PET-OMat"}, "ground_state": {"method": "r²SCAN+rVV10", "program": "dft", "energy_above_hull_meV_per_atom": 19, "magnetic_order": "none"}, "notes_on_the_results": {"notes": ["The bands are r²SCAN's, corrected by a fit to HSE06's own levels at 34 k-points. Near the edges the fit misses a point that is left out of it by about 2 meV, on average.", "The bands have a gap of 0.59 eV, against a gap of 0.33 eV in r²SCAN with spin–orbit coupling. HSE06 was made self-consistent on a thin k-mesh, which can widen a narrow gap by about 0.05 eV.", "The sums count the calculated bands' states within 1.2 eV of the band edges, with BoltzTraP2's limit on the Fermi function's argument (fd._FD_XMAX) set to 60. For the second set, our script finds the mean squared velocity at each energy in bins of 0.005 meV, on up to eight randomly shifted k-meshes.", "BoltzTraP2 interpolated the bands from 138 k-points that symmetry leaves distinct, and misses further points near the edges by about 1 meV. The crystal's lattice planes lie up to 17.2 Å apart, so each k-point near a band edge was put on a line of 12 across the zone, at right angles to those planes. As a check, the sums were repeated with lines of half as many, and with a Fourier series that is smoother from one line to the next, each time with other random shifts. That changes the given tables of Seebeck coefficients and conductivities by 4% or less, with a coefficient's size taken as at least 86 μV/K and at most 500. Any that it changes by over 5%, or doesn't give, is null, as is an axis's coefficient wherever its conductivity is. So is any mass or power factor that rests on one, or itself changes by over 10%, or whose best doping isn't settled.", "The undoped crystal's own electrons and holes change the coefficient by 10 μV/K or more up to 10¹⁸ per cm³ at 900 K, and the second set's often at heavier doping and lower temperature too. Those values hang on the gap, and on giving electrons and holes the same relaxation time.", "The undoped values hang on the gap, and the coefficient above all on the assumption that electrons and holes have the same relaxation time. At 300 and 600 K they hold only for a perfect crystal, since a real one's defects can outnumber so few carriers.", "A Seebeck coefficient is also null where the Fermi level would lie over 0.5 eV beyond the gap, which wasn't calculated.", "The remaining notes are on the crystal's structure and ground state.", "In r²SCAN+rVV10, a gap as narrow as this crystal's is often half the real one, or less."]}, "run_times": {"this_property": ["r²SCAN single point, 2 runs (8 atoms): 6 s (72 k-points) and 9 s (243 k-points) on 4 vCPUs (AMD EPYC 9R45).", "r²SCAN single point with band energies, 2 runs (8 atoms, 128 k-points): 11 s (bands at 3 k-points) and 49 s (bands at 78 k-points) on 4 vCPUs (Intel Xeon).", "r²SCAN+SOC single point with band energies, 5 runs (8 atoms, 98 k-points): from 15 s (bands at 10 k-points) to 37 s (bands at 34 k-points) on 16 vCPUs, summing to 2.0 min.", "r²SCAN+SOC single point with band energies (8 atoms, 98 k-points, bands at 4 k-points): 95 s on 4 vCPUs (Intel Xeon Platinum 8259CL).", "Gaussian-process model of a hybrid's correction to the bands, 3 runs: 1 to 2 s each on 4 vCPUs (AMD EPYC), summing to 4 s.", "HSE06+SOC single point with band energies, 2 runs (8 atoms, 16 k-points, light settings): 2.9 min (bands at 12 k-points) and 5.0 min (bands at 18 k-points) on 16 vCPUs (AMD EPYC).", "BoltzTraP2, band interpolation and Boltzmann transport, 3 runs (8 atoms, 14 bands): from 34 s (138 irreducible k-points) to 62 s (117 irreducible k-points) on 4 vCPUs (AMD EPYC), summing to 2.2 min.", "Together these used 3.0 vCPU-hours."]}}